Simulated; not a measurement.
{"series": "The hops that limit the travel of guests with a vacancy of C in 3C-SiC, at the charge +2", "what_changes": "the guest", "about": "These values are gathered from the members' own records, and the series may have further members that aren't given here. A pair of members is compared in the methods that have both. The methods disagree on it if two put it in opposite orders, each by more than any stated margin, and it's otherwise too close to tell if one is within that margin. Signs are counted likewise. A percentage is null where the mean size is within the margin. Agreement between methods doesn't show that they're right.", "quantities": [{"quantity": "the migration volume, in Å³", "methods_and_checks": ["Plane-wave PAW DFT, from supercells' stresses, with each method on its own lattice. This kind missed its check against measurements. The main methods missed five measured migration volumes, all small, by 93% of their mean size on average. Only one was in a host with a gap, germanium, where r²SCAN has the right sign but over twice the size. No saddle's anisotropy was checked. A migration volume can depend on the supercell's size, mostly in oxides and Ge. In r²SCAN a larger supercell changed 13 of 77 migration volumes by over 10% and 0.5 Å³, with a median of 19% among those. Ten of them were among the 32 in oxides, and two among the five in Ge."], "members": [{"member": "N on a site of C paired with a vacancy of C", "note": "The atom that moves most is C. In the search this pair lay above its separated parts at every Fermi level, so it isn't bound, and would last only while they can't move.", "r²SCAN": 2.1, "HSE06": 1.9, "PBEsol": 1.6}, {"member": "O on a site of C paired with a vacancy of C", "note": "The atom that moves most is C.", "r²SCAN": 4.8, "HSE06": 4.6, "PBEsol": 4.1}], "agreement": {"margin": 0.7, "all methods": {"on_each_member's_sign": {"agree": 2, "disagree": 0}, "on_each_pair's_order": {"agree": 1, "disagree": 0}}, "HSE06 against r²SCAN": {"on_each_member's_sign": {"agree": 2, "disagree": 0}, "on_each_pair's_order": {"agree": 1, "disagree": 0}, "mean_difference": -0.2, "mean_absolute_difference_as_percent_of_the_mean_size": 5.8, "mean_absolute_difference_in_changes_between_members_as_percent_of_their_mean_size": 0.0}, "PBEsol against r²SCAN": {"on_each_member's_sign": {"agree": 2, "disagree": 0}, "on_each_pair's_order": {"agree": 1, "disagree": 0}, "mean_difference": -0.6, "mean_absolute_difference_as_percent_of_the_mean_size": 17.4, "mean_absolute_difference_in_changes_between_members_as_percent_of_their_mean_size": 7.4}}}]}